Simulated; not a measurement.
{"formula": "HfTaMo", "space_group": "Imma", "property": "relaxed structure and formation energy", "method": {"name": "r²SCAN", "program": "dft", "known_error": "On alloys and other crystals with few anions or none in our tests, it missed measured formation enthalpies by 0.05 eV per atom and volumes by 1.5% on average. Its competing phases and elements may have used any of our builds. Put on one zero, their energies agreed within 0.13 meV per atom in nine of ten, but about one magnetic run in fifty ended in another state."}, "notes": ["A learned potential took the relaxation's first steps, and DFT finished it. No distortion of lower symmetry was looked for, except any that an order of spins or orbitals brings, so the crystal may be unstable against one.", "The values with spin–orbit coupling rest on a further run, with no atom moved. All the others leave it out.", "The hull is built from a list of measured and predicted phases of these elements, in the same method. Most of those were relaxed by a learned potential and then loosely by DFT, which in a few left the potential's cell as it was.", "In our tests the cohesive energies of 22 transition metals missed by 0.4 eV per atom on average, and a compound carries its elements' errors in proportion.", "The states at the Fermi level are averaged over about 0.1 eV.", "The formation energy is relative to hcp Hf, bcc Ta and bcc Mo.", "Our list of phases has no other structure of this formula, so none was compared."], "structure": {"cell": {"a": 5.298, "b": 5.606, "c": 7.612}, "sites": [["Hf", "4e", 0, 0.25, 0.6239], ["Ta", "4a", 0, 0, 0], ["Mo", "4c", 0.25, 0.25, 0.25]], "relaxed_in": "r²SCAN", "before_relaxation": {"source": "a calculated one from the Alexandria database", "space_group": "Imma", "cell": {"a": 5.327, "b": 5.608, "c": 7.644}, "sites": [["Hf", "4e", 0, 0.25, 0.6236], ["Ta", "4a", 0, 0, 0], ["Mo", "4c", 0.25, 0.25, 0.25]]}}, "values": {"formation_energy_eV_per_atom": -0.119, "energy_above_hull_meV_per_atom": 13, "cohesive_energy_eV_per_atom": 6.77, "band_gap_eV": 0.0, "states_at_fermi_level_per_eV_per_atom": 0.98, "unenhanced_sommerfeld_coefficient_mJ_per_K2_per_mol_of_atoms": 2.32, "density_g_per_cm3": 13.38, "volume_Å3_per_atom": 18.84, "magnetic_order": "none", "formation_energy_with_spin_orbit_eV_per_atom": -0.123, "band_gap_with_spin_orbit_eV": 0.0, "states_at_fermi_level_with_spin_orbit_per_eV_per_atom": 0.98, "dimensions_of_bonding": 3, "is_polar": false, "nearest_neighbours_Å": {"Mo–Mo": 2.65, "Ta–Mo": 2.71, "Hf–Mo": 3.14}, "neighbours": {"Hf": "6 Mo (2 at 3.14 and 4 at 3.25 Å), 6 Ta (4 at 3.14 and 2 at 3.19 Å) and 4 Hf (2 at 3.27 and 2 at 3.38 Å)", "Ta": "4 Mo at 2.71 Å, 2 Ta at 2.80 Å and 6 Hf (4 at 3.14 and 2 at 3.19 Å) [icosahedron]", "Mo": "2 Mo at 2.65 Å, 4 Ta at 2.71 Å and 6 Hf (2 at 3.14 and 4 at 3.25 Å) [icosahedron]"}, "lowest_mixture_of_other_formulas": [{"formula": "TaMo", "space_group": "Pm-3m", "share_of_atoms": 0.667, "formation_energy_eV_per_atom": -0.199, "structure_is_from": "OQMD"}, {"formula": "Hf", "share_of_atoms": 0.333}], "energy_above_that_mixture_meV_per_atom": 13}, "notes_on_the_results": {"notes": ["The relaxed crystal is itself among the listed phases, one from Alexandria.", "No lower state came from starting with parallel or opposed spins."]}, "run_times": {"relaxation_and_ground_state": ["The learned potential PET-MAD, first guess at the structure, which DFT may not use (6 atoms): 11 s on 4 vCPUs (AMD EPYC).", "r²SCAN single point, 15 runs: from 10 s (6 atoms, 72 k-points, spin-polarised) to 39 s (12 atoms, 150 k-points, spin-polarised, light settings) on 4 vCPUs (AMD EPYC), summing to 4.7 min.", "r²SCAN single point, 3 runs (spin-polarised, light settings): from 13 s (12 atoms, 160 k-points) to 15 s (12 atoms, 192 k-points) on 16 vCPUs (AMD EPYC), summing to 42 s.", "r²SCAN relaxation (6 atoms, 7×7×7 k-mesh, 5 steps): 20 s on 4 vCPUs (AMD EPYC).", "r²SCAN relaxation (6 atoms, 800 k-points, 5 steps): 13 s on 16 vCPUs (AMD EPYC).", "r²SCAN single point with band energies (6 atoms, 400 k-points, bands at 286 k-points): 6 s on 16 vCPUs (AMD EPYC).", "r²SCAN single point with density of states (6 atoms, 192 k-points, 1,536-point k-mesh for the density of states): 23 s on 4 vCPUs (AMD EPYC).", "r²SCAN+SOC single point with density of states (6 atoms, 192 k-points, 1,536-point k-mesh for the density of states): 16 s on 16 vCPUs (AMD EPYC).", "Together these used 43 vCPU-minutes."]}}